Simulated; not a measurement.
{"formula": "La4Ir2F", "space_group": "Fd-3m", "property": "plasma frequency and Fermi velocity", "method": {"name": "r²SCAN", "program": "The DFT code and BoltzTraP2 26.3.1", "known_error": "In our tests on 28 metals, its plasma frequencies missed the measured ones by 13% in the median and were mostly too high, most of all in the magnets Fe and FeSn, at 1.7 and 2.6 times the measured."}, "notes": ["BoltzTraP2 interpolated the bands from 145 irreducible k-points. The sums over the Fermi surface are at 300 K, without spin–orbit coupling. The plasma frequency is Drude's, unscreened. All electrons are taken to have one mean free path λ, which isn't calculated. Correlations that make electrons heavier are left out.", "These are the figures of the magnetic order that is given, and can change much with that order."], "caution": "The crystal's structure or ground state is in some doubt; see the notes after the results.", "values": {"plasma_frequency_eV": 2.21, "rms_fermi_velocity_1e5_m_per_s": 2.88, "resistivity_times_mean_free_path_1e-16_ohm_m2": 33.4, "spin_polarisation_of_current_percent": 67}, "structure": {"origin_choice": 2, "cell": {"a": 11.743}, "sites": [["La", "32e", 0.2452, 0.2452, 0.2452], ["Ir", "16c", 0, 0, 0], ["F", "8b", 0.375, 0.375, 0.375]], "relaxed_in": "r²SCAN", "starting_structure": "a calculated one from the Alexandria database"}, "ground_state": {"method": "r²SCAN", "program": "dft", "energy_above_hull_meV_per_atom": 24, "magnetic_order": "ferromagnetic", "kind_of_order_is_decided_in_this_method": false}, "notes_on_the_results": {"notes": ["The mean plasma frequency is 2.02 eV for the majority spin and 0.90 eV for the minority spin, which add in squares. In these sums the two spins have 0.34 and 0.31 states per eV and atom, with root-mean-square velocities of 3.62 and 1.71 × 10⁵ m/s. With one relaxation time, the current's spin polarisation is 67%, in favour of the majority spin.", "The remaining notes are on the crystal's structure and ground state.", "The magnetic order is undecided, since a rougher run with opposed spins, which are slight within the atomic spheres, ended near or below parallel spins and wasn't followed up. DFT often gives a metal weak moments that the real one lacks, so this one's may not be real."]}, "run_times": {"this_property": ["r²SCAN single point with band energies, 7 runs (14 atoms, 6×6×6 k-mesh, spin-polarised): from 16 s (bands at 29 k-points) to 98 s (bands at 320 k-points) on 16 vCPUs (AMD EPYC), summing to 6.2 min.", "BoltzTraP2, band interpolation and Boltzmann transport, 4 runs (14 atoms, 15 bands): from 3 s (16 irreducible k-points) to 5 s (145 irreducible k-points) on 4 vCPUs (AMD EPYC), summing to 16 s.", "Together these used 1.7 vCPU-hours."]}}